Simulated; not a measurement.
{"material": "amorphous Ga₀.₆Zr₀.₄O₁.₄₆N₀.₁₆ on monolayer WSe₂", "family": "amorphous insulators on monolayer channels", "design": {"channel": "WSe2", "host": "Ga", "guest": "Zr", "share": 0.4, "nitrogen": 0.1}, "what": "one cell of amorphous Ga₀.₆Zr₀.₄O₁.₄₆N₀.₁₆", "formula": "Ga27Zr18N7O66", "method": "Quenched from the melt with the learned potential PET-MAD, which also gave the vibrations, and relaxed with its cell in r²SCAN (our DFT code). The gap with vibrations is from one snapshot, so its difference from the gap at rest is noisy. A gap is at Γ. It passes over one filled level for every 20 anions, and up to as many empty ones that are spread over fewer than ten atoms. The optical permittivity is from r²SCAN in VASP.", "check_against_measurements": {"summary": "This method failed its check, against 20 barriers for holes by photoemission on MoS₂ and WS₂ of one or more layers. A change of insulator was 1.31 eV off (root mean square), where 0.5 was allowed and predicting no change gives 1.28. The values were 1.0 eV off, and the worst, one each of TiO₂ and ZnO, 2.5 eV. Three changes of channel on silica were 0.95 eV off, against 0.57. Six conduction edges by internal photoemission were from 0.4 eV too low to 1.4 eV too high. These figures are from before hydrogen was tethered to the anions in the melt. The channel's gap, which the barrier for electrons subtracts, is unchecked, as are the density, the permittivity and the bonds.", "properties": {}}, "caveats": ["By our own rule, a cell is partly crystallised if its cations' strongest Bragg peak is over half a perfect crystal's. Glassy ones have 0.15 to 0.4 of it, and some lie between.", "The hybrid's gaps of these glasses can miss those of real films by about 2 eV either way. Silica's is 9.9 eV against a measured 8.9 (Afanas'ev and Stesmans, 2000)."], "quench_ps": 14.4, "partly_crystallised": false, "density_g_cm3": 4.833, "optical_permittivity_zz": 3.811, "gap_ev": {"r2scan": 3.401, "hse06": 4.364, "dielectric_dependent_pbe0": 5.21, "dielectric_dependent_pbe0_with_vibrations": 4.698}, "cations": {"Ga": {"anions_around": 4.333, "median_bond_angstrom": 1.891}, "Zr": {"anions_around": 6.111, "median_bond_angstrom": 2.122}}, "largest_force_left_ev_angstrom": 0.041, "structure_from_learned_potential": {"lattice_angstrom": [[11.693, 0.0, 0.0], [0.0, 11.693, 0.0], [0.0, 0.0, 11.693]], "sites_fractional": [["O", 0.1367, 0.8744, 0.7127], ["O", 0.386, 0.2482, 0.873], ["N", 0.7321, 0.6198, 0.3617], ["O", 0.5802, 0.0164, 0.7559], ["O", 0.7811, 0.2053, 0.1544], ["O", 0.2676, 0.4929, 0.5154], ["O", 0.2637, 0.6988, 0.3638], ["Zr", 0.0219, 0.3584, 0.6177], ["O", 0.7538, 0.5864, 0.1177], ["O", 0.9629, 0.4757, 0.948], ["O", 0.6425, 0.4445, 0.8312], ["N", 0.5093, 0.7949, 0.4588], ["O", 0.2295, 0.6003, 0.0145], ["O", 0.3375, 0.6965, 0.6116], ["Ga", 0.4374, 0.2561, 0.025], ["O", 0.9845, 0.3217, 0.7983], ["Zr", 0.2834, 0.5387, 0.6918], ["Ga", 0.6609, 0.2766, 0.2465], ["O", 0.922, 0.2016, 0.9864], ["Zr", 0.8192, 0.2148, 0.4588], ["O", 0.9288, 0.96, 0.1294], ["Zr", 0.9716, 0.6368, 0.6159], ["Zr", 0.4071, 0.1473, 0.2932], ["Ga", 0.9074, 0.5654, 0.0732], ["Zr", 0.0988, 0.1714, 0.397], ["O", 0.1204, 0.1308, 0.7737], ["Ga", 0.1639, 0.5779, 0.4254], ["O", 0.8939, 0.2264, 0.6232], ["O", 0.2988, 0.032, 0.9616], ["Ga", 0.1981, 0.7825, 0.6035], ["Ga", 0.665, 0.9177, 0.8598], ["Ga", 0.3388, 0.9737, 0.0992], ["O", 0.7617, 0.3669, 0.004], ["O", 0.7776, 0.2434, 0.8191], ["Zr", 0.9533, 0.1442, 0.8109], ["Zr", 0.1871, 0.9875, 0.8366], ["Ga", 0.5893, 0.6853, 0.355], ["O", 0.0951, 0.9914, 0.3949], ["N", 0.3486, 0.2348, 0.152], ["O", 0.0972, 0.2652, 0.2506], ["Zr", 0.7002, 0.1369, 0.6982], ["O", 0.8217, 0.0218, 0.7577], ["Ga", 0.0781, 0.7623, 0.8182], ["N", 0.9012, 0.0991, 0.3528], ["O", 0.4035, 0.407, 0.6527], ["Ga", 0.3894, 0.68, 0.4575], ["O", 0.3567, 0.4809, 0.1679], ["O", 0.5791, 0.179, 0.0161], ["O", 0.6887, 0.1355, 0.534], ["Zr", 0.4869, 0.3838, 0.803], ["Ga", 0.8928, 0.315, 0.0931], ["Ga", 0.9356, 0.9553, 0.4205], ["Ga", 0.8027, 0.7224, 0.8503], ["O", 0.7086, 0.8119, 0.7474], ["O", 0.4774, 0.014, 0.1692], ["O", 0.1382, 0.6507, 0.7165], ["O", 0.7391, 0.044, 0.9651], ["Zr", 0.3256, 0.3094, 0.5203], ["O", 0.095, 0.7148, 0.5015], ["O", 0.2745, 0.8892, 0.504], ["Ga", 0.75, 0.4975, 0.2621], ["Ga", 0.0946, 0.4043, 0.8846], ["O", 0.5828, 0.1554, 0.3005], ["O", 0.5574, 0.8981, 0.982], ["O", 0.2691, 0.1741, 0.3975], ["O", 0.1748, 0.3612, 0.0077], ["Ga", 0.9769, 0.8145, 0.1777], ["Ga", 0.2073, 0.7438, 0.0605], ["O", 0.0366, 0.5045, 0.5167], ["O", 0.8488, 0.7352, 0.5552], ["O", 0.9757, 0.7026, 0.0723], ["O", 0.4768, 0.5733, 0.3753], ["O", 0.1582, 0.8256, 0.9337], ["Zr", 0.2065, 0.8729, 0.3376], ["O", 0.4193, 0.3282, 0.3716], ["Ga", 0.5062, 0.7789, 0.0796], ["O", 0.5603, 0.7897, 0.2281], ["Zr", 0.4286, 0.1197, 0.7636], ["O", 0.5113, 0.6318, 0.0247], ["O", 0.9373, 0.8173, 0.3312], ["Zr", 0.8271, 0.4242, 0.8305], ["O", 0.1363, 0.8126, 0.1877], ["O", 0.776, 0.5821, 0.9047], ["O", 0.7299, 0.888, 0.4023], ["Zr", 0.5904, 0.939, 0.3268], ["O", 0.7007, 0.9843, 0.1916], ["Ga", 0.8097, 0.748, 0.4033], ["O", 0.3756, 0.5282, 0.8377], ["O", 0.7831, 0.8349, 0.9575], ["Ga", 0.0104, 0.4, 0.309], ["O", 0.1416, 0.4846, 0.2977], ["Ga", 0.8354, 0.0621, 0.2134], ["O", 0.0045, 0.9951, 0.8957], ["O", 0.7513, 0.3385, 0.365], ["N", 0.9322, 0.7492, 0.7631], ["N", 0.9063, 0.4412, 0.1946], ["O", 0.9222, 0.9588, 0.5707], ["O", 0.3507, 0.8148, 0.0889], ["O", 0.4679, 0.0208, 0.4305], ["Ga", 0.374, 0.542, 0.0074], ["Ga", 0.7374, 0.2062, 0.9745], ["Zr", 0.2271, 0.3636, 0.1645], ["Ga", 0.6048, 0.0269, 0.0721], ["O", 0.5632, 0.2378, 0.7367], ["Ga", 0.8797, 0.955, 0.9793], ["O", 0.3469, 0.9705, 0.7252], ["N", 0.6115, 0.4228, 0.1972], ["Zr", 0.4301, 0.9192, 0.5578], ["O", 0.8929, 0.4907, 0.6843], ["O", 0.2848, 0.9942, 0.2499], ["O", 0.4824, 0.4094, 0.9894], ["Zr", 0.6414, 0.5043, 0.0155], ["Ga", 0.8498, 0.8684, 0.6717], ["O", 0.9753, 0.3099, 0.4354], ["O", 0.3808, 0.1749, 0.6134], ["Ga", 0.4703, 0.4489, 0.2763], ["O", 0.1561, 0.4273, 0.7383], ["O", 0.1528, 0.2686, 0.5448]]}, "structure_after_r2scan": {"lattice_angstrom": [[12.172, 0.213, 0.098], [0.213, 11.536, 0.084], [0.098, 0.084, 11.454]], "sites_fractional": [["O", 0.1366, 0.8809, 0.7089], ["O", 0.3901, 0.2568, 0.878], ["N", 0.7286, 0.6199, 0.3676], ["O", 0.5755, 0.0097, 0.7642], ["O", 0.7741, 0.2013, 0.1546], ["O", 0.2652, 0.4932, 0.5144], ["O", 0.2692, 0.6984, 0.3595], ["Zr", 0.027, 0.358, 0.6171], ["O", 0.7536, 0.5809, 0.1155], ["O", 0.95, 0.4805, 0.9422], ["O", 0.6411, 0.4399, 0.8262], ["N", 0.5001, 0.7887, 0.4713], ["O", 0.2402, 0.6003, 0.0289], ["O", 0.3261, 0.6934, 0.6136], ["Ga", 0.4448, 0.2631, 0.0297], ["O", 0.979, 0.3206, 0.7994], ["Zr", 0.2763, 0.5374, 0.6972], ["Ga", 0.6612, 0.2722, 0.2553], ["O", 0.91, 0.1937, 0.9825], ["Zr", 0.8346, 0.2123, 0.4627], ["O", 0.9216, 0.9558, 0.1239], ["Zr", 0.9781, 0.6391, 0.6154], ["Zr", 0.4084, 0.1526, 0.2917], ["Ga", 0.9038, 0.5613, 0.0781], ["Zr", 0.1147, 0.1733, 0.3965], ["O", 0.1156, 0.1313, 0.775], ["Ga", 0.1655, 0.5806, 0.4212], ["O", 0.9209, 0.2169, 0.6211], ["O", 0.3146, 0.0395, 0.944], ["Ga", 0.193, 0.7833, 0.5991], ["Ga", 0.6632, 0.907, 0.863], ["Ga", 0.3463, 0.9869, 0.0903], ["O", 0.7616, 0.3664, 0.001], ["O", 0.7743, 0.243, 0.8082], ["Zr", 0.9505, 0.1405, 0.8009], ["Zr", 0.1911, 0.989, 0.8308], ["Ga", 0.5875, 0.6837, 0.37], ["O", 0.0989, 0.9917, 0.3831], ["N", 0.3474, 0.2426, 0.1501], ["O", 0.1156, 0.2726, 0.2519], ["Zr", 0.6902, 0.1302, 0.7054], ["O", 0.8205, 0.0195, 0.7522], ["Ga", 0.0743, 0.7736, 0.8204], ["N", 0.8961, 0.0917, 0.3499], ["O", 0.3976, 0.407, 0.6547], ["Ga", 0.3864, 0.6751, 0.4601], ["O", 0.3641, 0.4831, 0.172], ["O", 0.5815, 0.1821, 0.0144], ["O", 0.7032, 0.1446, 0.5399], ["Zr", 0.4893, 0.3861, 0.801], ["Ga", 0.8839, 0.3077, 0.0947], ["Ga", 0.9507, 0.9513, 0.4174], ["Ga", 0.8097, 0.72, 0.8494], ["O", 0.7173, 0.8109, 0.7444], ["O", 0.4776, 0.0188, 0.1651], ["O", 0.1347, 0.6547, 0.7187], ["O", 0.7346, 0.0418, 0.9607], ["Zr", 0.3256, 0.3068, 0.5257], ["O", 0.0965, 0.7185, 0.4957], ["O", 0.2686, 0.8919, 0.4993], ["Ga", 0.7464, 0.4937, 0.2679], ["Ga", 0.0797, 0.4041, 0.8849], ["O", 0.5786, 0.1527, 0.3018], ["O", 0.5595, 0.8962, 0.9867], ["O", 0.2762, 0.1696, 0.4035], ["O", 0.1618, 0.3692, 0.0087], ["Ga", 0.9784, 0.8115, 0.1763], ["Ga", 0.2161, 0.7493, 0.0623], ["O", 0.0409, 0.5059, 0.5099], ["O", 0.8552, 0.7346, 0.5546], ["O", 0.9724, 0.6962, 0.0744], ["O", 0.4807, 0.5698, 0.3824], ["O", 0.1647, 0.8282, 0.9319], ["Zr", 0.2154, 0.8754, 0.3267], ["O", 0.4195, 0.3255, 0.3752], ["Ga", 0.5033, 0.7817, 0.0877], ["O", 0.5557, 0.7904, 0.2366], ["Zr", 0.4271, 0.1135, 0.7799], ["O", 0.5129, 0.6355, 0.0272], ["O", 0.9275, 0.816, 0.3294], ["Zr", 0.8214, 0.4255, 0.8228], ["O", 0.1321, 0.8133, 0.1873], ["O", 0.7618, 0.5816, 0.8923], ["O", 0.7145, 0.8829, 0.4143], ["Zr", 0.5889, 0.9413, 0.3302], ["O", 0.6981, 0.9807, 0.1934], ["Ga", 0.8039, 0.7487, 0.4046], ["O", 0.3737, 0.5324, 0.8391], ["O", 0.7819, 0.8302, 0.9602], ["Ga", 0.0159, 0.4027, 0.3047], ["O", 0.1365, 0.4955, 0.2879], ["Ga", 0.8285, 0.054, 0.2137], ["O", 0.9975, 0.9852, 0.8864], ["O", 0.7554, 0.3338, 0.367], ["N", 0.9362, 0.7517, 0.7661], ["N", 0.9051, 0.4336, 0.1958], ["O", 0.9372, 0.9533, 0.5705], ["O", 0.3514, 0.8223, 0.0908], ["O", 0.4626, 0.0207, 0.4298], ["Ga", 0.3834, 0.5486, 0.0093], ["Ga", 0.7368, 0.2057, 0.9714], ["Zr", 0.2289, 0.382, 0.1587], ["Ga", 0.6069, 0.0277, 0.0721], ["O", 0.5553, 0.2323, 0.7402], ["Ga", 0.874, 0.9518, 0.9715], ["O", 0.3429, 0.9675, 0.7267], ["N", 0.6134, 0.4223, 0.2026], ["Zr", 0.4162, 0.9195, 0.5589], ["O", 0.8973, 0.4922, 0.6782], ["O", 0.2844, 0.0027, 0.2396], ["O", 0.4901, 0.4144, 0.9897], ["Zr", 0.6426, 0.5056, 0.0136], ["Ga", 0.8529, 0.8714, 0.6703], ["O", 0.983, 0.3079, 0.4319], ["O", 0.3785, 0.1714, 0.6257], ["Ga", 0.4738, 0.4477, 0.2796], ["O", 0.149, 0.4275, 0.7393], ["O", 0.1587, 0.2706, 0.5443]]}, "run_times": ["r²SCAN and HSE06 on the channel in our DFT code, 2 runs (3 to 12 atoms): 24 to 45 s each on 16 vCPUs (AMD EPYC, Intel Xeon).", "melt, quench and vibrations of the glass with PET-MAD, 6 runs (118 atoms): 2,119 to 3,354 s each on 4 vCPUs (AMD EPYC).", "r²SCAN relaxation of the glass in our DFT code, 6 runs (118 atoms): 194 to 654 s each on 16 vCPUs (AMD EPYC).", "levels of the glass in our DFT code, once with HSE06 and twice with dielectric-dependent PBE0, 6 runs (118 atoms): 356 to 758 s each on 16 vCPUs (AMD EPYC, Intel Xeon).", "melt and quench of the film with PET-MAD, 16 runs (143 atoms): 2,160 to 3,757 s each on 4 vCPUs (AMD EPYC).", "relaxation of the sheet on the film with PET-MAD and D3, 16 runs (179 atoms): 588 to 1,234 s each on 4 vCPUs (AMD EPYC).", "r²SCAN+rVV10 relaxation of the stack in our DFT code, 16 runs (179 atoms): 93 to 148 s each on 16 vCPUs (AMD EPYC, Intel Xeon)."]}